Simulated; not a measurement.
{"formula": "C13H17N3O", "space_group": "P2_1", "property": "spin–orbit splittings at the band edges", "method": {"name": "r²SCAN with spin–orbit coupling", "program": "dft", "known_error": "In our tests on 11 semiconductors with no atom heavier than tellurium, r²SCAN's split-off energies were typically 5% under the measured ones (in Carrier and Wei, arXiv:cond-mat/0403409), while its gaps are usually too narrow, and its spin splittings have had only one test against measurement (Sakano et al., arXiv:1205.3005)."}, "notes": ["The bands, and so the gap, were made self-consistent with spin–orbit coupling, with no atom moved.", "Coordinates of k are in the reciprocal axes of the conventional cell.", "The remaining notes are on the crystal's structure and ground state.", "In a crystal of molecules, the gap in r²SCAN+rVV10 was typically 35 to 45% narrower than by G₀W₀ in our tests."], "structure": {"cell": {"a": 6.316, "b": 8.515, "c": 10.793, "beta": 93.47}, "sites": [["C", "2a", 0.0432, 0.0036, 0.3395], ["C", "2a", 0.1066, 0.3967, 0.8504], ["C", "2a", 0.14, 0.3058, 0.0348], ["C", "2a", 0.1345, 0.4513, 0.7305], ["C", "2a", 0.0994, 0.8908, 0.1055], ["C", "2a", 0.2439, 0.5613, 0.3507], ["C", "2a", 0.246, 1, 0.2927], ["C", "2a", 0.237, 0.8006, 0.9016], ["C", "2a", 0.2787, 0.942, 0.1751], ["C", "2a", 0.3224, 0.9545, 0.8531], ["C", "2a", 0.4039, 0.5768, 0.2526], ["C", "2a", 0.3882, 0.8765, 0.6431], ["C", "2a", 0.4426, 0.3648, 0.45], ["H", "2a", 0.0236, 0.0481, 0.4322], ["H", "2a", 0.122, 0.4744, 0.321], ["H", "2a", 0.2043, 0.2614, 0.1232], ["H", "2a", 0.167, 0.674, 0.3658], ["H", "2a", 0.1663, 0.7279, 0.827], ["H", "2a", 0.1891, 0.0271, 0.8142], ["H", "2a", 0.2896, 0.4549, 0.693], ["H", "2a", 0.2639, 0.959, 0.6067], ["H", "2a", 0.3222, 0.608, 0.1637], ["H", "2a", 0.3214, 0.2788, 0.4187], ["H", "2a", 0.3147, 0.7613, 0.6528], ["H", "2a", 0.3803, 0.043, 0.3502], ["H", "2a", 0.3664, 0.7344, 0.949], ["H", "2a", 0.3967, 0.0206, 0.9308], ["H", "2a", 0.4351, 0.9345, 0.1393], ["H", "2a", 0.5123, 0.3283, 0.5401], ["H", "2a", 0.5148, 0.6736, 0.2783], ["O", "2a", 0.3436, 0.5131, 0.4663], ["N", "2a", 0.0728, 0.8289, 0.9876], ["N", "2a", 0.2533, 0.344, 0.9413], ["N", "2a", 0.4812, 0.9301, 0.763]], "relaxed_in": "r²SCAN+rVV10", "starting_structure": "a measured one from the Crystallography Open Database"}, "values": {"r²SCAN_gap_without_the_coupling_eV": 3.73, "r²SCAN_gap_with_the_coupling_eV": 3.73, "valence_top_at": "zone-boundary point k = (0.5, 0.5, 0)", "conduction_bottom_at": "zone-boundary point k = (0.5, 0, −0.5)", "valence_spin_splitting_meV": 0, "conduction_spin_splitting_meV": 0, "conduction_spin_splitting_coefficient_α_eV_Å": "under 0.05"}, "ground_state": {"method": "r²SCAN+rVV10", "program": "dft", "energy_above_hull_meV_per_atom": 177, "magnetic_order": "none"}, "notes_on_the_results": {"notes": ["Without the coupling, neither edge is a threefold level that lies clear of the other bands, so no split-off energy is given.", "Spins at the valence edge: the band's two branches lie within 1 meV of each other. At the zone-boundary point k = (0.5, 0.5, 0) the level is fourfold, or nearly, so no one linear coefficient describes it.", "Spins at the conduction edge: the band's two branches lie within 1 meV of each other. Near the zone-boundary point k = (0.5, 0, −0.5) they have no splitting that is linear in k, or one with a coefficient under 0.05 eV Å.", "The remaining notes are on the crystal's structure and ground state.", "Its volume ends 6% smaller than in the measured structure from which it began. The calculation leaves out thermal and zero-point expansion."]}, "run_times": {"this_property": ["r²SCAN single point, 2 runs (68 atoms): 14 s (24 k-points) and 29 s (72 k-points) on 16 vCPUs (Intel Xeon).", "r²SCAN single point with band energies, 2 runs (68 atoms, 24 k-points): 27 s (bands at 40 k-points) and 53 s (bands at 70 k-points) on 16 vCPUs (Intel Xeon).", "r²SCAN+SOC single point with band energies (68 atoms, 24 k-points, with a search for the band edges over many further k-points): 4.5 min on 16 vCPUs (Intel Xeon).", "Together these used 1.7 vCPU-hours."]}}